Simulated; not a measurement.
{"fragment": "CH2C(CH2)N", "formula": "C3H4N", "face": "NiSi(010)", "about": "Part of a network of reactions for the thermal atomic layer deposition of NiSi on itself. The slab was cut from the crystal at rev-vdW-DF2's lattice (a = 5.156, b = 3.364, c = 5.600 Å), and is 6.7 Å thick, with its lowest 40% of atoms held and Ni and Si outermost. In rev-vdW-DF2 its surface energy is 16% above that of the lowest face that was tried, (111), at chemical potentials midway between those of the film's equilibria with its two neighbouring solids. In rev-vdW-DF2's tests of this slab with Cl, CO and an adatom, a finer k-mesh than the energies' moved an energy of adsorption by up to 0.01 eV (0.9%), a wider cell (where the site was the same) by 0.05 eV (3.9%), and more held layers by 0.03 eV (2.3%), where the percentages are of those energies' mean size. Large adsorbates in the wide cell also shift the top atoms sideways, by up to 0.5 Å, which those tests don't cover. ", "method": "Plane-wave PAW DFT. rev-vdW-DF2 made the structures and vibrations, from starts that learned potentials proposed, and r²SCAN+rVV10, optB88-vdW and RPBE are single points on those structures. optB88-vdW is close kin to rev-vdW-DF2, so their agreement shows little, and RPBE has no dispersion, so it binds large fragments too weakly. A star marks what is adsorbed. Each fragment is alone in its cell on a clean face, where a film that grows is crowded and rough. Energies are electronic, with no zero-point energy unless they say so. The slab is Ni40Si40, with its lowest 32 atoms held, in a cell of 1.16 nm² by 22.5 Å, with a dipole correction. Its k-mesh is 2×2 shifted for structures and 3×3 shifted for energies, which are extrapolated from a Gaussian smearing of 0.2 eV. Each energy had a search for lower electronic states. rev-vdW-DF2's also tested for a magnet, and the other methods have spin only where it found one. Free molecules and solids were relaxed in rev-vdW-DF2 too, in cells and meshes of their own, and each method has one cutoff for them and the slab. Atoms count as bonded within 1.22 times the sum of their covalent radii plus 0.1 Å, and hollows of different stacking aren't told apart. Wavenumbers are with the slab held still, so by the reduced mass the stretch of a bond to one of its atoms is too low, by up to about half where that atom is much the lighter.", "search": "The learned potential PET-MAD relaxed 112 starts, which were made by docking it at random sites. It then tried 64 changes to the lowest. Another learned potential relaxed 144 more starts. DFT relaxed 5 of the proposed structures.", "known_errors": ["Against 9 binding energies of H, O and small molecules on Ru, Rh and Ir, derived from measurements, the mean absolute error was 0.33 eV (29% of the mean size) in rev-vdW-DF2, 0.49 (43%) in r²SCAN+rVV10, 0.33 (29%) in optB88-vdW and 0.29 (25%) in RPBE. In rev-vdW-DF2, all of them were too strong. RPBE's error is mostly that of NH₃ and two alkanes, which it binds too weakly or not at all. In rev-vdW-DF2, 7 differences between them of over 0.2 eV (0.61 on average) were 25% off, and 100% had the right sign. So rev-vdW-DF2 missed our pass mark (0.2 eV and 25%, with differences under 50% off and 85% right in sign). Trends between faces are barely tested. No measured case had a halogen, a precursor or a large ligand, or was on Mo or a compound.", "A random 75 early fragments were searched again, about three times as hard and from another seed. In rev-vdW-DF2 that found a state over 0.1 eV lower (3% of a mean formation energy) in 6 of them, by at most 0.8 eV. The larger ones among them had had about 50 to 65 starts on PET-MAD, where later ones have 112."], "first_starts_that_became_something_else_on_PET-MAD": {"cyclo[C(CH2)CH2N]*": 12, "cyclo[C(N)CH2CH2]*": 1}, "formation_energy_eV": {"reaction": "3 CH4(g) + NH3(g) → CH2C(CH2)N* + 5.5 H2(g)", "rev-vdW-DF2": 2.2, "r²SCAN+rVV10": 2.42, "optB88-vdW": 2.13, "RPBE": 3.61, "range": "1.48 eV, 57% of their mean size (0.29 eV without RPBE)", "signs": "agree"}, "in_rev-vdW-DF2": {"bonded": "C to 1 Si; C to 1 Ni; N to 2 Si", "bonds_to_the_slab_Å": {"C1–Si(s)": [1.97], "C5–Ni(s)": [2.12], "N8–Si(s)": [1.8, 1.89]}, "own_bonds_Å": {"C1–H2": 1.1, "C1–H3": 1.1, "C1–C4": 1.5, "C4–C5": 1.41, "C5–H6": 1.09, "C5–H7": 1.09, "C4–N8": 1.38}, "bader_charge_e": -1.92, "bader_charges_e": {"C1": -0.58, "H2": 0.03, "H3": 0.03, "C4": 0.39, "C5": -0.15, "H6": 0.03, "H7": 0.04, "N8": -1.72}, "work_function_eV": {"clean": 5.01, "with_it": 4.58}, "d_band_centre_of_the_bonded_atoms_when_clean_eV": -1.77, "largest_move_of_a_slab_atom_Å": 0.53, "poses_and_their_eV_above_it_on_the_structures_mesh": [["C to 1 Si; C to 1 Ni; N to 2 Si", 0.0], ["C to 1 Ni; C to 1 Si; N to 2 Si", 0.19], ["C to 1 Si (×2); N to 1 Ni and 1 Si", 0.2], ["C to 1 Si (×2); N to 2 Ni", 0.39], ["C to 1 Ni; C to 1 Si; N to 1 Ni and 1 Si", 0.41]], "structure_Å": "C1 0.00 0.00 1.79; H2 0.59 0.46 2.59; H3 -1.07 0.18 1.98; C4 0.29 -1.47 1.71; C5 1.50 -1.98 2.23; H6 2.14 -1.29 2.79; H7 1.53 -3.02 2.56; N8 -0.59 -2.31 1.06; Si(s) 0.50 0.90 0.10; Ni(s) 2.21 -2.21 0.24; Si(s) 0.32 -3.62 0.04; Si(s) -1.78 -1.56 -0.07"}, "run_times": ["a search for a fragment's poses with the learned potential PET-MAD (88 atoms): 629 s on 16 vCPUs (Intel Xeon).", "relaxations with a learned potential, and not DFT (88 atoms): 22 s on one shared H100.", "rev-vdW-DF2 relaxation of a slab, 6 runs (80 to 88 atoms): 40 to 223 s each on 16 vCPUs (AMD EPYC, Intel Xeon).", "rev-vdW-DF2 single point on a slab, with a search for lower electronic states, 3 runs (80 to 88 atoms): 25 to 1,259 s each on 16 vCPUs (AMD EPYC, Intel Xeon).", "r²SCAN+rVV10 single point on a slab, with a search for lower electronic states, 2 runs (80 to 88 atoms): 243 to 370 s each on 16 vCPUs (Intel Xeon).", "optB88-vdW single point on a slab, with a search for lower electronic states, 2 runs (80 to 88 atoms): 48 to 50 s each on 16 vCPUs (AMD EPYC, Intel Xeon).", "RPBE single point on a slab, with a search for lower electronic states, 2 runs (80 to 88 atoms): 28 to 36 s each on 16 vCPUs (AMD EPYC).", "rev-vdW-DF2 force constants of an adsorbate by finite differences in the DFT code, 2 runs (88 atoms): 338 to 655 s each on 16 vCPUs (AMD EPYC)."]}